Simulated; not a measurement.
{"formula": "C8H16", "space_group": "P2_1/c", "property": "refractive index and optical absorption", "method": {"name": "r²SCAN+rVV10 by independent particles, moved to HSE06's gap, without excitons, local fields, phonons or spin–orbit coupling", "program": "dft", "known_error": "In our tests on three crystals of molecules or rare-gas atoms the refractive index was 6 to 9% too high, partly because their relaxed cells are denser than the measured ones."}, "notes": ["The onsets rest on HSE06's gap, which is too narrow in such crystals, and leave out excitons, which lower a real edge and so take back much of that error, or reverse it. In our two tests, that gap lay 0.3 and 0.4 eV above the measured edge of absorption.", "Coordinates of k are in the reciprocal axes of the conventional cell.", "The remaining notes are on the crystal's structure and ground state.", "In a crystal of molecules, the gap in r²SCAN+rVV10 was typically 35 to 45% narrower than by G₀W₀ in our tests."], "values": {"refractive_index_at_long_wavelengths": 1.6, "electronic_permittivity": 2.55, "refractive_index_at_589_nm": 1.61, "refractive_index_at_589_nm_by_polarisation": {"perpendicular to the ab plane": 1.6, "along a": 1.61, "along b": 1.62}, "birefringence_at_long_wavelengths": 0.016, "birefringence_at_589_nm": 0.017, "abbe_number": 68, "onset_of_direct_absorption_at_1_per_μm_eV": 7.91, "onset_above_band_gap_eV": 0.07, "onset_of_direct_absorption_at_10_per_μm_eV": 8.2, "direct_absorption_at_589_nm_per_μm": 0, "efficiency_of_an_ideal_solar_cell_0.5_μm_thick_by_direct_absorption_percent": 0.0}, "structure": {"cell": {"a": 5.906, "b": 5.316, "c": 11.47, "beta": 103.34}, "sites": [["C", "4e", 0.042, 0.0422, 0.1293], ["C", "4e", 0.1332, 0.1537, 0.933], ["C", "4e", 0.2367, 0.0867, 0.064], ["C", "4e", 0.4042, 0.2112, 0.6264], ["H", "4e", 0.0485, 0.7215, 0.3666], ["H", "4e", 0.047, 0.1623, 0.4299], ["H", "4e", 0.1166, 0.5129, 0.7222], ["H", "4e", 0.2721, 0.1764, 0.885], ["H", "4e", 0.3114, 0.0335, 0.6285], ["H", "4e", 0.3331, 0.5907, 0.5656], ["H", "4e", 0.4843, 0.2369, 0.2189], ["H", "4e", 0.4566, 0.6766, 0.9201]], "relaxed_in": "r²SCAN+rVV10", "starting_structure": "a measured one from the Crystallography Open Database"}, "ground_state": {"method": "r²SCAN+rVV10", "program": "dft", "energy_above_hull_meV_per_atom": 31, "magnetic_order": "none"}, "notes_on_the_results": {"notes": ["Every transition is moved up by 1.05 eV, which makes the least direct gap 7.90 eV, as in HSE06. The band gap in HSE06 is 7.84 eV, and without phonons nothing is absorbed between the two.", "The transition across r²SCAN+rVV10's least direct gap, at the zone-boundary point k = (0.5, 0, 0), is weak: its Kane energy 2|p|²/m is 0.72 eV, as a mean over polarisations. The first transition at that point whose mean Kane energy is 1 eV or more lies 0.44 eV higher.", "The polarisations' onsets lie close together: their spread, from where one reaches 1 per μm to where all do, is 0.06 eV.", "Up to 15 eV, the mean ε₂, smoothed by 0.1 eV, has peaks of 2.7 at 10.9 eV and 4.6 at 14.0 eV.", "The remaining notes are on the crystal's structure and ground state.", "Its volume ends 8% smaller than in the measured structure from which it began. The calculation leaves out thermal and zero-point expansion."]}, "run_times": {"this_property": ["HSE06 single point with band energies (48 atoms, 18 k-points, bands at 9 k-points): 17 s on 16 vCPUs (AMD EPYC).", "r²SCAN+rVV10 single point with independent-particle optics (48 atoms, 48 k-points, 24-point k-mesh for the optics, 157 bands, k·p interpolation between the k-points): 24 s on 16 vCPUs (AMD EPYC).", "r²SCAN+rVV10 single point with independent-particle optics (48 atoms, 48 k-points, 1 k-point for the optics, 79 empty bands): 11 s on 16 vCPUs (AMD EPYC).", "Together these used 14 vCPU-minutes."]}}